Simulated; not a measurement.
{"formula": "ZnCo4O8", "space_group": "C2/m", "property": "magnetic ground state among collinear orders", "method": {"name": "r²SCAN+U (U = 2.3 eV on Co)", "program": "dft", "known_error": "On oxides and halides with a U in our tests, it told rightly whether a magnet has a net moment or is an antiferromagnet in 158 of 184, missed measured ordered moments by 0.3 μB on average, and gave an order to 10 of 11 that really have none. Its competing phases and elements may have used any of our builds. Put on one zero, their energies agreed within 0.13 meV per atom in nine of ten, but about one magnetic run in fifty ended in another state."}, "notes": ["The moments are spins alone, and a site's is that within a sphere whose radius is about 0.4 of its atom's shortest bond.", "A label such as Co3 counts that element's sites, in the structure's order.", "In our tests on oxides, the gap in r²SCAN with a U missed measured ones by 0.5 eV on average, and was about as often too wide as too narrow.", "With a U, an order of the d orbitals can distort a crystal far more than it really does."], "caution": "Some of these results are doubtful; see the notes after them.", "values": {"magnetic_order": "antiferromagnetic", "kind_of_order_is_decided_in_this_method": true, "net_moment_μB_per_formula_unit": 0.0, "site_moments_μB": {"Co3": [1.0, -1.0]}, "list_of_orders": [{"order": "the ground state's order (spins opposed in all of the Co3–Co3 pairs at 2.80 Å, all at 4.85 Å and all at 5.16 Å) with another filling of the orbitals", "energy_meV_per_magnetic_atom": -11.1}, {"order": "spins opposed in all of the Co3–Co3 pairs at 2.80 Å, all at 4.85 Å and none at 5.16 Å", "energy_meV_per_magnetic_atom": -5.9}, {"order": "spins opposed in all of the Co3–Co3 pairs at 2.80 Å, none at 4.85 Å and all at 5.16 Å", "energy_meV_per_magnetic_atom": -1.0}, {"order": "spins opposed in all of the Co3–Co3 pairs at 2.80 Å, none at 4.85 Å and none at 5.16 Å", "energy_meV_per_magnetic_atom": -0.8}, {"order": "the ground state's order (spins opposed in all of the Co3–Co3 pairs at 2.80 Å, all at 4.85 Å and all at 5.16 Å)", "energy_meV_per_magnetic_atom": 0}]}, "structure": {"cell": {"a": 9.703, "b": 5.598, "c": 5.787, "beta": 122.82}, "sites": [["Zn", "2a", 0, 0, 0], ["Co", "2c", 0, 0, 0.5], ["Co", "2d", 0, 0.5, 0.5], ["Co", "4f", 0.25, 0.25, 0.5], ["O", "4i", 0.2317, 0, 0.6914], ["O", "4i", 0.2634, 0, 0.2953], ["O", "8j", 0.0216, 0.2446, 0.2958]], "relaxed_in": "r²SCAN+U (U = 2.3 eV on Co)", "starting_structure": "a calculated one from the Alexandria database"}, "ground_state": {"method": "r²SCAN+U", "program": "dft", "energy_above_hull_meV_per_atom": 152}, "notes_on_the_results": {"notes": ["By their coarse meshes of k-points, the list's energies can be several meV off.", "The crystal's relaxation began in space group R-3m with 13 atoms in the primitive cell, and didn't keep that symmetry.", "Learned potentials relaxed some other structures of this formula and put them higher, and DFT didn't calculate them, so one may still be lower.", "Spins are opposed in all of the Co3–Co3 pairs at 2.80 Å. The spins form alternating (110) layers, 2.3 Å apart.", "This is the lowest state found from 15 collinear starts. The list's distances and energies, per magnetic atom, are from rougher runs with fewer k-points, on the structure relaxed from parallel spins. With the two compared states relaxed and with the full k-points, this state lies 568 meV per magnetic atom below the state whose large Co spins are parallel. The list leaves out further states, from +3.7 up. The atoms that count as magnetic here are half of the Co.", "The electrons with a U may settle in several states, and this is the lowest that a search found in this cell. The orbitals with a U have less symmetry than the starting structure, and the atoms were free to follow. A run that starts from free atoms' orbitals, with high parallel spins, ends instead in a metal with moments of 2.7 μB. That lies 343 meV per atom above the lowest state that a search of the orbitals finds, with both on a starting guess that a learned potential had relaxed and DFT hadn't."]}}